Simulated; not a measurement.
{"formula": "LaBiCu2O2Se2", "space_group": "P4mm", "property": "point defect", "of": {"defect": "Ni on Cu's site"}, "method": {"name": "DD-RSH-CAM supercell at one k-point, with the atoms held where r²SCAN left them after a search in PBEsol, and corrected for its size", "program": "VASP 6.6.1, with our DFT code for the band gap and the permittivities, and pydefect 0.10.1 for the correction", "known_error": "Only four levels of V to Ni in semiconductors were checked, which were 0.5 eV from measured ones on average and up to 1.2."}, "notes": ["Charges from +3 to −1 were calculated, in a supercell of 64 atoms whose images lie 11.3 Å apart. There, at one mean-value k-point, away from Γ, VASP relaxed 25 defect structures with PBEsol, and then, with r²SCAN, the best at each charge that the defect held. A relaxation stops, often at its first step in the second functional, once it is predicted to gain under 4 meV more in the first or 8 meV in the second, and that gain is counted. One that runs out of steps may have up to 50 meV left. The size correction (after Kumagai and Oba) uses a static permittivity of 23 to 63 by axis, from our DFT code's perturbation theory with r²SCAN. That functional gives this crystal a direct gap of only 0.48 eV, so the permittivity is a rough one, from a coarse k-mesh that avoids the points of high symmetry.", "Where Ni has a partly filled d or f shell, its levels are less sure, since its structures and spins come from semilocal functionals, and a hybrid too can misplace such a shell.", "Only the nearest neighbours are listed, so longer bonds may be left out.", "The remaining notes are on the crystal's structure and ground state.", "r²SCAN binds monovalent Cu in oxides too weakly against divalent Cu and the metal, by about 0.1 eV for each Cu atom in our test against measurement. So it makes Cu₂O unstable against CuO and Cu, though the real one is stable.", "The ground state's two gaps alone don't show whether spin–orbit coupling has inverted the bands.", "r²SCAN puts Cu's and Ag's filled d levels too high, so such a compound's gap is typically 0.6 to 1.1 eV too narrow, and can close.", "With spin–orbit coupling a gap in r²SCAN is usually too narrow, unless the bands are inverted, so it needn't be nearer the real one than the gap without."], "caution": "Some of these results are doubtful; see the notes after them.", "structure": {"cell": {"a": 3.994, "c": 8.902}, "sites": [["La", "1a", 0, 0, 0], ["Bi", "1b", 0.5, 0.5, 0.2795], ["Cu", "2c", 0.5, 0, 0.6483], ["O", "2c", 0.5, 0, 0.1498], ["Se", "1a", 0, 0, 0.4843], ["Se", "1b", 0.5, 0.5, 0.8223]], "relaxed_in": "r²SCAN", "starting_structure": "a calculated one from the Open Quantum Materials Database"}, "values": {"host_band_gap_eV": 1.3, "stable_charges": [1, 0], "further_charges_may_be_stable": true, "transition_levels": [{"charges": "+1/0", "above_valence_band_eV": null, "below_conduction_band_eV": null}]}, "ground_state": {"method": "r²SCAN", "program": "our DFT code", "energy_above_hull_meV_per_atom": 8, "magnetic_order": "none"}, "notes_on_the_results": {"notes": ["Those differ slightly, which adds to the error of any difference between the runs, and can by itself fail a check.", "VASP then ran DD-RSH-CAM on three of the defect's structures and on the perfect cell, with the atoms held. Those are the states that were stable in r²SCAN or might become so, with any other spin that lay lowest in PBEsol but that neither of the two could hold, and the hybrid hasn't tested any other charge. The valence-band top is the perfect cell's highest level, moved by r²SCAN's step from its k-point to the true top, and the gap of 1.3 eV is DD-RSH-CAM's by our DFT code. These values leave out spin–orbit coupling, which narrows the ground state's gap by 0.22 eV. DD-RSH-CAM's share of exact exchange falls from 100% at short range to 10% at long range, which is the inverse of the crystal's electronic permittivity, and is half way between at 0.4 Å. In our tests DD-RSH-CAM gives Cu₂O its measured gap, but makes those of CuCl, CuBr and CuI 0.5 to 0.8 eV too wide.", "As the Fermi level rises through the gap, the defect's charge goes from +1 to 0. (+1/0) isn't settled: at a charge of 0, a further electron may well be held like the one before it, but this method can't show by how much. It isn't known whether the defect can turn negative.", "Counting from the valence-band top, the study from r²SCAN's energies, in HSE06's gap of 1.0 eV, has (+1/0) at 0.84 eV. That puts (+1/0) 0.17 eV below HSE06's conduction-band bottom.", "At a charge of +1, with two unpaired electrons and 92% of the atoms' spin on one Ni, it has 4 Se at 2.40 to 2.45 Å and 2 Cu at 2.74 Å, where Cu had 4 Se at 2.47 to 2.53 Å and 4 Cu at 2.82 Å (of which 2 Cu are now 3.04 Å away).", "These further numbers aren't settled. By DD-RSH-CAM's own states, at +1, 0 and −1, (+1/0) lies 0.11 eV inside the conduction band."]}, "run_times": {"this_property": ["Our DFT code, r²SCAN DFPT permittivity and Born charges with their ground state (8 atoms, 294 k-points, further k-points of its own for the field's response): 29 s on 16 vCPUs (AMD EPYC).", "Our DFT code, RPA@r²SCAN dielectric matrix at one q-point with its ground state (8 atoms, 4 k-points, 1,275 empty bands, 150 eV screening cutoff): 16 s on 16 vCPUs (AMD EPYC).", "Our DFT code, DD-RSH-CAM single point (8 atoms, 147 k-points): 2.1 min on 16 vCPUs (Intel Xeon).", "Our DFT code, DD-RSH-CAM's screened stand-in single point with band energies (8 atoms, 147 k-points, bands at 1 k-point): 59 s on 16 vCPUs (AMD EPYC).", "Our DFT code, r²SCAN single point, 2 runs (8 atoms): 7 s (64 k-points) and 7 s (294 k-points) on 4 vCPUs (AMD EPYC).", "Our DFT code, HSE06 single point with band energies (8 atoms, 147 k-points, bands at 1 k-point): 56 s on 16 vCPUs (AMD EPYC).", "Our DFT code, r²SCAN single point with band energies (8 atoms, 128 k-points, bands at 4 k-points): 9 s on 4 vCPUs (AMD EPYC).", "Our DFT code, r²SCAN DFPT permittivity and Born charges with their ground state (8 atoms, 64 k-points): 4.7 min on 4 vCPUs (AMD EPYC).", "Our DFT code, r²SCAN DFPT Γ-point phonons with their ground state (8 atoms, 64 k-points): 21 min on 4 vCPUs (AMD EPYC).", "pydefect, finite-size charge corrections, 29 runs: 2 to 3 s each on 4 vCPUs, summing to 68 s.", "Its runs, timed or not, include those on the perfect crystal, and the semilocal search for the defect's structures."]}}